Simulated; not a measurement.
{"formula": "YPd2Sn2", "space_group": "I4/mmm", "property": "electric field gradients and quadrupole couplings", "method": {"name": "r²SCAN", "program": "our DFT code", "known_error": "In our tests on 74 crystals, 83 quadrupole couplings of various elements lay typically 10% from the measured ones, and within 25% four times in five, though small ones can be far off."}, "notes": ["The gradients are for atoms at rest. Vzz is the tensor's principal value of largest size. A coupling is the size of eQVzz/h, for the isotope's tabulated quadrupole moment Q (Stone, IAEA, INDC(NDS)-0833, 2021).", "Spin–orbit coupling is left out, which can move the gradients at and beside Sn. In our tests it moved some heavy elements' by next to nothing, and Bi's in Bi₂Se₃ by over half.", "The gradient at Pd is what is left of large parts that cancel. In our repeats of gradients over 0.3 × 10²¹ V/m² that passed our other checks, our DFT code's and VASP's sizes differed by over a quarter at 3 of 36 sites of Pd and 12 of 55 of Pt."], "caution": "Some of these results are doubtful; see the notes after them.", "structure": {"cell": {"a": 4.493, "c": 10.856}, "sites": [["Y", "2a", 0, 0, 0], ["Pd", "4d", 0, 0.5, 0.25], ["Sn", "4e", 0, 0, 0.3735]], "relaxed_in": "r²SCAN", "starting_structure": "a calculated one from the Alexandria database"}, "values": {"sites": {"Y": {"Vzz_1e21_V_per_m2": -0.23, "asymmetry": 0.0}, "Pd": {"Vzz_1e21_V_per_m2": 1.19, "asymmetry": 0.0, "Vzz_axis": "along c", "isotope": "105Pd", "quadrupole_coupling_size_MHz": 19.1, "highest_NQR_line_MHz": 5.72}, "Sn": {"Vzz_1e21_V_per_m2": 8.56, "asymmetry": 0.0}}}, "ground_state": {"method": "r²SCAN", "program": "our DFT code", "energy_above_hull_meV_per_atom": 104, "magnetic_order": "none"}, "notes_on_the_results": {"notes": ["By Löwdin's projections, Pd's d orbitals hold 9.39 electrons, and dxy + dx²−y² − (dxz + dyz)/2 − dz² is +0.01, with z along the axis of Vzz. These counts move charge from anions to cations, so they compare only between sites with like neighbours, and to about 0.03 electron. A positive imbalance makes Vzz more positive, but uneven p orbitals, which aren't counted, often outweigh it.", "At Y and Sn, a coarser mesh of k-points may change the gradient by up to a quarter, or by 0.04 × 10²¹ V/m² where it is small.", "The remaining notes are on the crystal's structure and ground state.", "Another structure of this formula, one built by analogy with a form of CePd₂Sn₂, in space group P4/nmm, lies 44 meV per atom below the crystal."]}, "run_times": {"this_property": ["Our DFT code, r²SCAN single point with electric field gradients, 2 runs (5 atoms): 29 s (1,600 k-points) and 70 s (3,888 k-points) on 4 vCPUs (Intel Xeon).", "Our DFT code, r²SCAN single point (5 atoms, 864 k-points): 26 s on 4 vCPUs (Intel Xeon).", "Together these used 8.3 vCPU-minutes."]}}